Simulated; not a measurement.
{"formula": "Zr2W4Zn3C3", "space_group": "C2/c", "property": "electric field gradients and quadrupole couplings", "method": {"name": "r²SCAN", "program": "dft", "known_error": "In our tests on 74 crystals, 83 quadrupole couplings of various elements lay typically 10% from the measured ones, and within 25% four times in five, though small ones can be far off."}, "notes": ["The gradients are for atoms at rest. Vzz is the tensor's principal value of largest size. A coupling is the size of eQVzz/h, for the isotope's tabulated quadrupole moment Q (Stone, IAEA, INDC(NDS)-0833, 2021). A site's number counts its element's sites in the structure's order.", "Spin–orbit coupling is left out, which can move the gradients at and beside W. In our tests it moved some heavy elements' by next to nothing, and Bi's in Bi₂Se₃ by over half.", "We haven't compared a gradient at W1 and W2 with measurement, so the known error doesn't cover it."], "caution": "Some of these results are doubtful; see the notes after them.", "values": {"sites": {"Zr": {"Vzz_1e21_V_per_m2": 4.66, "asymmetry": 0.59, "isotope": "91Zr", "quadrupole_coupling_size_MHz": 19.8, "highest_NQR_line_MHz": 5.61}, "W1": {"Vzz_1e21_V_per_m2": 4.7, "asymmetry": 0.9}, "W2": {"Vzz_1e21_V_per_m2": -4.79, "asymmetry": 0.9}, "Zn1": {"Vzz_1e21_V_per_m2": -6.21, "asymmetry": 0.36, "Vzz_axis": "at 89° to its shortest bond (to Zn)", "isotope": "67Zn", "quadrupole_coupling_size_MHz": 18.3, "highest_NQR_line_MHz": 5.36}, "Zn2": {"Vzz_1e21_V_per_m2": -6.54, "asymmetry": 0.33, "Vzz_axis": "at 89° to its shortest bond (to Zn)", "isotope": "67Zn", "quadrupole_coupling_size_MHz": 19.3, "highest_NQR_line_MHz": 5.67}, "C1": {"Vzz_1e21_V_per_m2": 1.12, "asymmetry": 0.2}, "C2": {"Vzz_1e21_V_per_m2": -0.89, "asymmetry": 0.44}}}, "structure": {"cell": {"a": 9.251, "b": 5.355, "c": 13.853, "beta": 103.25}, "sites": [["Zr", "8f", 0.0422, 0.0815, 0.8863], ["W", "8f", 0.1105, 0.4079, 0.0799], ["W", "8f", 0.2273, 0.4207, 0.42], ["Zn", "4e", 0, 0.4282, 0.25], ["Zn", "8f", 0.2444, 0.1583, 0.2513], ["C", "4c", 0.25, 0.25, 0], ["C", "8f", 0.0828, 0.2477, 0.4999]], "relaxed_in": "r²SCAN", "starting_structure": "a calculated one from the Open Quantum Materials Database"}, "ground_state": {"method": "r²SCAN", "program": "dft", "energy_above_hull_meV_per_atom": 74, "magnetic_order": "none"}, "notes_on_the_results": {"notes": ["At Zr, W1, W2, C1 and C2, a coarser mesh of k-points may change the gradient by up to a quarter, or by 0.04 × 10²¹ V/m² where it is small.", "Where the asymmetry is near 1, Vzz's sign and axis say little."]}, "run_times": {"this_property": ["r²SCAN single point with electric field gradients, 2 runs (24 atoms): 38 s (300 k-points) and 80 s (576 k-points) on 16 vCPUs (Intel Xeon)."]}}